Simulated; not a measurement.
{"formula": "Ti12CoZn3", "space_group": "P4/mmm", "property": "relaxed structure and formation energy", "method": {"name": "r²SCAN", "program": "dft", "known_error": "On magnetic metals in our tests, it missed measured formation enthalpies by 0.08 eV per atom and volumes by 2% on average. Its competing phases and elements may have used any of our builds. Put on one zero, their energies agreed within 0.13 meV per atom in nine of ten, but about one magnetic run in fifty ended in another state."}, "notes": ["A learned potential took the relaxation's first steps, and DFT finished it. No distortion of lower symmetry was looked for, except any that an order of spins or orbitals brings, so the crystal may be unstable against one.", "The hull is built from a list of measured and predicted phases of these elements, in the same method. Most of those were relaxed by a learned potential and then loosely by DFT, which in a few left the potential's cell as it was.", "In our tests the cohesive energies of 22 transition metals missed by 0.4 eV per atom on average, and a compound carries its elements' errors in proportion.", "The states at the Fermi level are averaged over about 0.1 eV.", "A label such as Ti1 counts that element's sites, in the structure's order.", "The formation energy is relative to ω-Ti (lower in r²SCAN than its usual form), ferromagnetic fcc Co (lower in r²SCAN than its usual form) and hcp Zn.", "Our list of phases has no other structure of this formula, so none was compared.", "r²SCAN puts the magnetic metals Cr, Fe and Co too low in energy beside many of their compounds, so one that has been made can seem unstable, most of all where that element is among its competing phases. In our tests, the formation energies of CoSb, Co₂P, Zr₂Co, HfCo₂, FeGe, FeSi and Cr₃Si lay about 0.1 to 0.2 eV per atom above measured ones, but those of Pt's alloys with Cr or Fe (CrPt₃, FePt, FePt₃ and Fe₃Pt) lay about as far below.", "r²SCAN can give a metal moments that are too large, or that the real one lacks, and can choose the wrong order."], "caution": "Some of these results are doubtful; see the notes after them.", "values": {"formation_energy_eV_per_atom": -0.065, "energy_above_hull_meV_per_atom": 88, "cohesive_energy_eV_per_atom": 4.15, "band_gap_eV": 0.0, "states_at_fermi_level_per_eV_per_atom": 1.05, "unenhanced_sommerfeld_coefficient_mJ_per_K2_per_mol_of_atoms": 2.48, "density_g_per_cm3": 5.42, "volume_Å3_per_atom": 15.89, "magnetic_order": "ferrimagnetic", "kind_of_order_is_decided_in_this_method": true, "net_moment_μB_per_formula_unit": 1.58, "dimensions_of_bonding": 3, "is_polar": false, "nearest_neighbours_Å": {"Ti–Co": 2.73, "Ti–Ti": 2.73, "Ti–Zn": 2.83}, "neighbours": {"Ti1": "8 Ti at 2.73 Å and 4 Co at 2.85 Å [cuboctahedron]", "Ti2, Ti3 and Ti5": "8 Ti at 2.83 to 2.85 Å and 4 Zn at 2.83 to 2.85 Å [cuboctahedron]", "Ti4": "8 Ti (2 at 2.73, 2 at 2.84 and 4 at 2.85 Å), 2 Co at 2.73 Å and 2 Zn at 2.85 Å [cuboctahedron]", "Co": "12 Ti (8 at 2.73 and 4 at 2.85 Å) [cuboctahedron]", "Zn1 and Zn2": "12 Ti at 2.83 to 2.85 Å [cuboctahedron]"}, "shortest_distances_of_other_pairs_Å": {"Co–Zn": 3.85, "Zn–Zn": 3.97}, "lowest_mixture_of_other_formulas": [{"formula": "Ti2Zn", "space_group": "I4/mmm", "share_of_atoms": 0.375, "formation_energy_eV_per_atom": -0.18, "structure_is_from": "the Materials Project"}, {"formula": "Ti4CoZn", "space_group": "P4/mmm", "share_of_atoms": 0.375, "formation_energy_eV_per_atom": -0.23, "structure_is_from": "OQMD"}, {"formula": "Ti", "share_of_atoms": 0.25}], "energy_above_that_mixture_meV_per_atom": 88}, "structure": {"cell": {"a": 4.031, "c": 15.645}, "sites": [["Ti", "1a", 0, 0, 0], ["Ti", "1b", 0, 0, 0.5], ["Ti", "2g", 0, 0, 0.2454], ["Ti", "4i", 0, 0.5, 0.1173], ["Ti", "4i", 0, 0.5, 0.3731], ["Co", "1c", 0.5, 0.5, 0], ["Zn", "1d", 0.5, 0.5, 0.5], ["Zn", "2h", 0.5, 0.5, 0.2462]], "relaxed_in": "r²SCAN", "before_relaxation": {"source": "a calculated one from the Alexandria database", "space_group": "P4/mmm", "cell": {"a": 4.045, "c": 15.563}, "sites": [["Ti", "1a", 0, 0, 0], ["Ti", "1b", 0, 0, 0.5], ["Ti", "2g", 0, 0, 0.243], ["Ti", "4i", 0, 0.5, 0.1152], ["Ti", "4i", 0, 0.5, 0.3724], ["Co", "1c", 0.5, 0.5, 0], ["Zn", "1d", 0.5, 0.5, 0.5], ["Zn", "2h", 0.5, 0.5, 0.2453]]}}, "notes_on_the_results": {"notes": ["In its magnetic order, a distortion shifts atoms by up to 0.02 Å, which is averaged out in the structure that is given."]}, "run_times": {"relaxation_and_ground_state": ["The learned potential PET-OMat, first guess at the structure, which DFT may not use (16 atoms): 12 s on 4 vCPUs (AMD EPYC).", "r²SCAN single point (16 atoms, 32 k-points, spin-polarised): 2.7 min on 4 vCPUs (AMD EPYC).", "r²SCAN relaxation, 2 runs (spin-polarised, 5 steps): 56 s (16 atoms, 243 k-points) and 2.3 min (32 atoms, 100 k-points) on 16 vCPUs (Intel Xeon).", "r²SCAN single point (16 atoms, 196 k-points, light settings): 19 s on 4 vCPUs (Intel Xeon).", "r²SCAN single point, 12 runs (spin-polarised): from 13 s (16 atoms, 200 k-points, light settings) to 2.4 min (32 atoms, 128 k-points, light settings) on 16 vCPUs, summing to 11 min.", "r²SCAN single point with band energies (32 atoms, 576 k-points, bands at 60 k-points, spin-polarised): 3.3 min on 16 vCPUs (Intel Xeon).", "Together these used 4.9 vCPU-hours."]}}